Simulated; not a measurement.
{"formula": "Y4Mg3Bi", "space_group": "R-3m", "property": "relaxed structure and formation energy", "method": {"name": "r²SCAN", "program": "our DFT code", "known_error": "On alloys and other crystals with few anions or none in our tests, it missed measured formation enthalpies by 0.05 eV per atom and volumes by 1.5% on average. Its competing phases and elements may have used any of our builds. Put on one zero, their energies agreed within 0.13 meV per atom in nine of ten, but about one magnetic run in fifty ended in another state."}, "notes": ["A learned potential took the relaxation's first steps, and DFT finished it. No distortion of lower symmetry was looked for, except any that an order of spins or orbitals brings, so the crystal may be unstable against one.", "The values with spin–orbit coupling rest on a further run, with no atom moved. All the others leave it out. In our tests on six compounds, our DFT code and VASP differed by 0.01 eV per atom on average in the coupling's effect on the formation energy.", "The hull is built from a list of measured and predicted phases of these elements, in the same method. Most of those were relaxed by a learned potential and then loosely by DFT, which in a few left the potential's cell as it was.", "In our tests the cohesive energies of 22 transition metals missed by 0.4 eV per atom on average, and a compound carries its elements' errors in proportion.", "Without spin–orbit coupling, which lowers free atoms of Tl, Pb, Bi and Po, the cohesive energy is too high.", "The states at the Fermi level are averaged over about 0.1 eV.", "A label such as Y1 counts that element's sites, in the structure's order.", "The formation energy is relative to hcp Y (ferromagnetic in r²SCAN, unlike the real metal; the moments lower that metal by about 40 meV per Y atom), hcp Mg and rhombohedral Bi.", "Our list of phases has no other structure of this formula, so none was compared."], "structure": {"cell": {"a": 5.378, "c": 26.33}, "sites": [["Y", "6c", 0, 0, 0.1245], ["Y", "6c", 0, 0, 0.3751], ["Mg", "3a", 0, 0, 0], ["Mg", "6c", 0, 0, 0.2557], ["Bi", "3b", 0, 0, 0.5]], "relaxed_in": "r²SCAN", "before_relaxation": {"source": "a calculated one from the Alexandria database", "space_group": "R-3m", "cell": {"a": 5.386, "c": 26.394}, "sites": [["Y", "6c", 0, 0, 0.1242], ["Y", "6c", 0, 0, 0.3745], ["Mg", "3a", 0, 0, 0], ["Mg", "6c", 0, 0, 0.2551], ["Bi", "3b", 0, 0, 0.5]]}}, "values": {"formation_energy_eV_per_atom": -0.286, "energy_above_hull_meV_per_atom": 80, "cohesive_energy_eV_per_atom": 3.27, "band_gap_eV": 0.0, "states_at_fermi_level_per_eV_per_atom": 0.7, "unenhanced_sommerfeld_coefficient_mJ_per_K2_per_mol_of_atoms": 1.65, "density_g_per_cm3": 4.82, "volume_Å3_per_atom": 27.48, "magnetic_order": "none", "formation_energy_with_spin_orbit_eV_per_atom": -0.275, "band_gap_with_spin_orbit_eV": 0.0, "states_at_fermi_level_with_spin_orbit_per_eV_per_atom": 0.7, "dimensions_of_bonding": 3, "is_polar": false, "nearest_neighbours_Å": {"Y–Mg": 3.14, "Y–Bi": 3.29}, "neighbours": {"Y1": "5 Mg (1 at 3.28, 3 at 3.34 and 1 at 3.46 Å), 3 Bi at 3.30 Å and 6 Y (3 at 3.79 and 3 at 3.82 Å)", "Y2": "7 Mg (1 at 3.14, 3 at 3.25 and 3 at 3.29 Å), 1 Bi at 3.29 Å and 6 Y (3 at 3.79 and 3 at 3.80 Å)", "Mg1": "8 Y (2 at 3.28 and 6 at 3.29 Å) and 6 Mg at 3.72 Å", "Mg2": "8 Y at 3.14 to 3.46 Å and 3 Mg at 3.72 Å", "Bi": "8 Y (2 at 3.29 and 6 at 3.30 Å) [cube]"}, "shortest_distances_of_other_pairs_Å": {"Mg–Bi": 3.89}, "lowest_mixture_of_other_formulas": [{"formula": "YMg", "space_group": "Pm-3m", "share_of_atoms": 0.75, "formation_energy_eV_per_atom": -0.112, "structure_is_from": "the Materials Project"}, {"formula": "YBi", "space_group": "Fm-3m", "share_of_atoms": 0.25, "formation_energy_eV_per_atom": -1.128, "structure_is_from": "the Materials Project"}], "energy_above_that_mixture_meV_per_atom": 80}, "notes_on_the_results": {"notes": ["No lower state came from starting with parallel or opposed spins. The first, coarse run had moments, which died in the relaxation."]}, "run_times": {"relaxation_and_ground_state": ["The learned potential PET-MAD, first guess at the structure, which DFT may not use (8 atoms): 13 s on 4 vCPUs (AMD EPYC).", "Our DFT code, r²SCAN single point, 8 runs (8 atoms): from 6 s (200 k-points, light settings) to 27 s (196 k-points, spin-polarised, light settings) on 4 vCPUs (AMD EPYC), summing to 1.8 min.", "Our DFT code, r²SCAN single point, 4 runs (16 atoms, spin-polarised, light settings): from 11 s (98 k-points) to 18 s (100 k-points) on 16 vCPUs (AMD EPYC), summing to 54 s.", "Our DFT code, r²SCAN relaxation, 2 runs (8 atoms, 196 k-points, spin-polarised, 5 steps): 12 s each on 16 vCPUs (AMD EPYC).", "Our DFT code, r²SCAN single point with band energies (8 atoms, 242 k-points, bands at 98 k-points): 7 s on 16 vCPUs (AMD EPYC).", "Our DFT code, r²SCAN single point with density of states (8 atoms, 108 k-points, 864-point k-mesh for the density of states): 12 s on 4 vCPUs (AMD EPYC).", "Our DFT code, r²SCAN+SOC single point with density of states (8 atoms, 108 k-points, 864-point k-mesh for the density of states): 11 s on 16 vCPUs (AMD EPYC).", "Together these used 34 vCPU-minutes."]}}